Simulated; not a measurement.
{"formula": "AlAs", "space_group": "P6_3mc", "property": "spin–orbit splittings at the band edges", "method": {"name": "r²SCAN with spin–orbit coupling", "program": "dft", "known_error": "In our tests on 11 semiconductors with no atom heavier than tellurium, r²SCAN's split-off energies were typically 5% under the measured ones (in Carrier and Wei, arXiv:cond-mat/0403409), while its gaps are usually too narrow, and its spin splittings have had only one test against measurement (Sakano et al., arXiv:1205.3005)."}, "notes": ["The bands, and so the gap, were made self-consistent with spin–orbit coupling, with no atom moved.", "Coordinates of k are in the reciprocal axes of the conventional cell.", "The remaining notes are on the crystal's structure and ground state.", "The gap in r²SCAN is typically 20 to 30% too narrow, by our tests."], "structure": {"cell": {"a": 4.007, "c": 6.586}, "sites": [["Al", "2b", "1/3", "2/3", 0], ["As", "2b", "1/3", "2/3", 0.3744]], "relaxed_in": "r²SCAN", "starting_structure": "a calculated one from the Alexandria database"}, "values": {"r²SCAN_gap_without_the_coupling_eV": 2.13, "r²SCAN_gap_with_the_coupling_eV": 2.03, "valence_top_at": "Γ", "conduction_bottom_at": "near k = (0.5, 0, 0.38)", "valence_split_off_energy_eV": 0.3, "valence_spin_splitting_meV": 0, "valence_spin_splitting_coefficient_α_eV_Å": "under 0.05", "conduction_spin_splitting_meV": 0}, "measured": ["Measured on AlAs (cubic, F-43m): band gap 2.16 eV (indirect).", "Measured on AlAs (zincblende, F-43m): band gap 2.15 eV (300 K, indirect)."], "ground_state": {"method": "r²SCAN", "program": "dft", "energy_above_hull_meV_per_atom": 6, "magnetic_order": "none"}, "notes_on_the_results": {"notes": ["Without the coupling, the valence edge at Γ has three levels within 133 meV. With it, the second pair of levels there lies 77 meV lower than the first, and the third 358 meV lower. That fits one threefold level which the crystal field has split, with a split-off energy of 298 meV, though the levels' orbitals weren't examined.", "Without the coupling, the conduction edge isn't a threefold level that lies clear of the other bands, so it gets no split-off energy.", "Spins at the valence edge: the band's two branches lie within 1 meV of each other. Near Γ they have no splitting that is linear in k, or one with a coefficient under 0.05 eV Å.", "Spins at the conduction edge: the band's two branches lie within 1 meV of each other. The edge lies 0.119 Å⁻¹ from L, where time reversal makes them meet, and 226 meV lower than the band there. That is more than the splitting, so the edge has been moved by something else, and no linear coefficient describes it.", "The remaining notes are on the crystal's structure and ground state.", "The crystal lies 6 meV per atom above another structure of this formula, a measured one (COD 1540257) in space group F-43m."]}, "run_times": {"this_property": ["r²SCAN+SOC single point with band energies (4 atoms, 144 k-points, with a search for the band edges over many further k-points): 6 s on 16 vCPUs (AMD EPYC)."]}}